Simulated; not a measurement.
{"formula": "SrGa2TiO6", "space_group": "C2/c", "property": "relaxed structure and formation energy", "method": {"name": "r²SCAN", "program": "dft", "known_error": "On oxides and halides in our tests, it missed measured formation enthalpies by 0.07 eV per atom and volumes by 1% on average. Its competing phases and elements may have used any of our builds. Put on one zero, their energies agreed within 0.13 meV per atom in nine of ten, but about one magnetic run in fifty ended in another state."}, "notes": ["A learned potential took the relaxation's first steps, and DFT finished it. No distortion of lower symmetry was looked for, except any that an order of spins or orbitals brings, so the crystal may be unstable against one.", "The hull is built from a list of measured and predicted phases of these elements, in the same method. Most of those were relaxed by a learned potential and then loosely by DFT, which in a few left the potential's cell as it was.", "In our tests the cohesive energies of 22 transition metals missed by 0.4 eV per atom on average, and a compound carries its elements' errors in proportion.", "A label such as O1 counts that element's sites, in the structure's order.", "Our list of phases has no other structure of this formula, so none was compared.", "In a wide-gap oxide of Ti, V, Nb, Ta, Mo or W, the gap in r²SCAN is typically 0 to 15% below the measured edge of absorption, by our tests."], "values": {"formation_energy_eV_per_atom": -2.665, "energy_above_hull_meV_per_atom": 105, "cohesive_energy_eV_per_atom": 5.59, "band_gap_eV": 4.25, "gap_is_direct": false, "least_direct_gap_eV": 4.33, "density_g_per_cm3": 4.4, "volume_Å3_per_atom": 13.99, "magnetic_order": "none", "dimensions_of_bonding": 3, "is_polar": false, "nearest_neighbours_Å": {"Ti–O": 1.82, "Ga–O": 1.88, "Sr–O": 2.51}, "neighbours": {"Sr": "8 O (6 at 2.51 to 2.58 and 2 at 3.11 Å)", "Ga": "5 O at 1.88 to 2.04 Å [GaO₅ trigonal bipyramid]", "Ti": "4 O at 1.82 Å [TiO₄, with angles of 96, 100, 115 and 128°]", "O1": "1 Ti at 1.82 Å, 1 Ga at 1.88 Å (Ti–O–Ga 138°) and 1 Sr at 2.56 Å", "O2": "3 Ga (1 at 1.88, 1 at 1.90 and 1 at 2.04 Å) and 1 Sr at 3.11 Å", "O3": "1 Ti at 1.82 Å, 1 Ga at 1.93 Å (Ti–O–Ga 130°) and 2 Sr at 2.51 and 2.58 Å"}, "shortest_distances_of_other_pairs_Å": {"Ga–Ga": 2.86, "Sr–Ti": 3.26, "Ga–Ti": 3.4, "Sr–Ga": 3.72, "Sr–Sr": 3.94}, "lowest_mixture_of_other_formulas": [{"formula": "Ga2O3", "space_group": "C2/m", "share_of_atoms": 0.5, "formation_energy_eV_per_atom": -2.087, "structure_is_from": "the Materials Project"}, {"formula": "SrTiO3", "space_group": "I4/mcm", "share_of_atoms": 0.5, "formation_energy_eV_per_atom": -3.454, "structure_is_from": "the Materials Project"}], "energy_above_that_mixture_meV_per_atom": 105}, "structure": {"cell": {"a": 8.935, "b": 11.203, "c": 6.217, "beta": 115.97}, "sites": [["Sr", "4e", 0, 0.1083, 0.25], ["Ga", "8f", 0.1291, 0.4249, 0.1645], ["Ti", "4e", 0, 0.8032, 0.25], ["O", "8f", 0.0945, 0.2684, 0.0414], ["O", "8f", 0.1224, 0.4471, 0.4636], ["O", "8f", 0.1312, 0.0876, 0.697]], "relaxed_in": "r²SCAN", "before_relaxation": {"source": "a calculated one from the Alexandria database", "space_group": "C2/c", "cell": {"a": 9.079, "b": 11.328, "c": 6.263, "beta": 115.75}, "sites": [["Sr", "4e", 0, 0.1082, 0.25], ["Ga", "8f", 0.129, 0.4246, 0.1631], ["Ti", "4e", 0, 0.8041, 0.25], ["O", "8f", 0.0936, 0.2675, 0.0407], ["O", "8f", 0.122, 0.4464, 0.4636], ["O", "8f", 0.1315, 0.0874, 0.6976]]}}, "notes_on_the_results": {"notes": ["Through its 8 O, Sr shares edges with 2 Sr, 4 Ga and 3 Ti, and corners with 4 Ga. Through its 5 O, Ga shares edges with 2 Sr and 2 Ga, and corners with 2 Sr, 2 Ga (Ga–O–Ga 138°) and 2 Ti. Through its 4 O, Ti shares edges with 3 Sr, and corners with 4 Ga.", "The formation energy is relative to fcc Sr (ferromagnetic in r²SCAN, unlike the real metal; the moments lower that metal by about 8 meV per Sr atom), α-Ga, ω-Ti (lower in r²SCAN than its usual form) and O₂ molecules.", "No moments survive from a start with parallel spins.", "The band gap is indirect, from a point near k = (0.51, 0.53, −0.19) to Γ. The least direct gap lies at the zone-boundary point k = (0, 1, 0). Here k is in the reciprocal axes of the conventional cell."]}, "run_times": {"relaxation_and_ground_state": ["The learned potential PET-MAD, first guess at the structure, which DFT may not use (20 atoms): 12 s on 4 vCPUs (AMD EPYC).", "r²SCAN single point (20 atoms, 36 k-points, spin-polarised): 18 s on 4 vCPUs (AMD EPYC).", "r²SCAN single point (20 atoms, 150 k-points): 6 s on 16 vCPUs (AMD EPYC).", "r²SCAN relaxation (20 atoms, 36 k-points, 6 steps): 10 s on 16 vCPUs (Intel Xeon).", "r²SCAN single point with band energies, 2 runs (20 atoms, 36 k-points): 5 s (bands at 43 k-points) and 8 s (bands at 89 k-points) on 16 vCPUs (AMD EPYC).", "Together these used 9.7 vCPU-minutes."]}}